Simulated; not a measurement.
{"formula": "Nb2CrMn", "space_group": "P4/mmm", "property": "relaxed structure and formation energy", "method": {"name": "r²SCAN", "program": "dft", "known_error": "On magnetic metals in our tests, it missed measured formation enthalpies by 0.08 eV per atom and volumes by 2% on average. Its competing phases and elements may have used any of our builds. Put on one zero, their energies agreed within 0.13 meV per atom in nine of ten, but about one magnetic run in fifty ended in another state."}, "notes": ["A learned potential took the relaxation's first steps, and DFT finished it. No distortion of lower symmetry was looked for, except any that an order of spins or orbitals brings, so the crystal may be unstable against one.", "The hull is built from a list of measured and predicted phases of these elements, in the same method. Most of those were relaxed by a learned potential and then loosely by DFT, which in a few left the potential's cell as it was.", "In our tests the cohesive energies of 22 transition metals missed by 0.4 eV per atom on average, and a compound carries its elements' errors in proportion.", "The states at the Fermi level are averaged over about 0.1 eV.", "The formation energy is relative to bcc Nb, antiferromagnetic bcc Cr and antiferromagnetic δ-Mn (lower in r²SCAN than its usual form).", "r²SCAN puts the magnetic metals Cr, Fe and Co too low in energy beside many of their compounds, so one that has been made can seem unstable, most of all where that element is among its competing phases. In our tests, the formation energies of CoSb, Co₂P, Zr₂Co, HfCo₂, FeGe, FeSi and Cr₃Si lay about 0.1 to 0.2 eV per atom above measured ones, but those of Pt's alloys with Cr or Fe (CrPt₃, FePt, FePt₃ and Fe₃Pt) lay about as far below.", "r²SCAN can give a metal moments that are too large, or that the real one lacks, and can choose the wrong order."], "caution": "Some of these results are doubtful; see the notes after them.", "values": {"formation_energy_eV_per_atom": 0.089, "energy_above_hull_meV_per_atom": 103, "cohesive_energy_eV_per_atom": 4.81, "band_gap_eV": 0.0, "states_at_fermi_level_per_eV_per_atom": 0.49, "unenhanced_sommerfeld_coefficient_mJ_per_K2_per_mol_of_atoms": 1.15, "density_g_per_cm3": 8.37, "volume_Å3_per_atom": 14.52, "magnetic_order": "ferromagnetic", "kind_of_order_is_decided_in_this_method": true, "net_moment_μB_per_formula_unit": 0.62, "dimensions_of_bonding": 3, "is_polar": false, "nearest_neighbours_Å": {"Nb–Cr": 2.66, "Nb–Mn": 2.66}, "neighbours": {"Nb": "4 Cr at 2.66 Å, 4 Mn at 2.66 Å and 6 Nb at 3.07 Å", "Cr": "8 Nb at 2.66 Å, 4 Mn at 3.07 Å and 2 Cr at 3.07 Å", "Mn": "8 Nb at 2.66 Å, 4 Cr at 3.07 Å and 2 Mn at 3.07 Å"}, "lowest_mixture_of_other_formulas": [{"formula": "NbMn2", "space_group": "Ama2", "share_of_atoms": 0.375, "formation_energy_eV_per_atom": -0.037}, {"formula": "Nb", "share_of_atoms": 0.375}, {"formula": "Cr", "share_of_atoms": 0.25}], "energy_above_that_mixture_meV_per_atom": 103}, "structure": {"cell": {"a": 4.346, "c": 3.074}, "sites": [["Nb", "2e", 0, 0.5, 0.5], ["Cr", "1a", 0, 0, 0], ["Mn", "1c", 0.5, 0.5, 0]], "relaxed_in": "r²SCAN", "before_relaxation": {"source": "a calculated one from the Alexandria database", "space_group": "P4/mmm", "cell": {"a": 4.369, "c": 3.081}, "sites": [["Nb", "2e", 0, 0.5, 0.5], ["Cr", "1a", 0, 0, 0], ["Mn", "1c", 0.5, 0.5, 0]]}}, "notes_on_the_results": {"notes": ["Another structure of this formula, one built by analogy with a form of V₂CrMn, in space group Fm-3m, lies 2 meV per atom above the crystal, which counts as a tie, and has nearly the same volume."]}, "run_times": {"relaxation_and_ground_state": ["The learned potential PET-OMat, first guess at the structure, which DFT may not use (4 atoms): 7 s on 4 vCPUs (Intel Xeon).", "r²SCAN single point, 13 runs: from 4 s (4 atoms, 512 k-points, light settings) to 53 s (16 atoms, 128 k-points, spin-polarised, light settings) on 4 vCPUs, summing to 3.5 min.", "r²SCAN single point (16 atoms, 896 k-points, spin-polarised): 66 s on 16 vCPUs (Intel Xeon).", "r²SCAN relaxation, 3 runs (4 atoms): from 10 s (648 k-points, 5 steps) to 16 s (512 k-points, spin-polarised, 7 steps) on 4 vCPUs, summing to 37 s.", "r²SCAN relaxation, 6 runs: from 20 s (4 atoms, 3,564 k-points, spin-polarised, 5 steps) to 38 s (16 atoms, 180 k-points, spin-polarised, 5 steps) on 16 vCPUs (Intel Xeon), summing to 2.9 min.", "r²SCAN single point, 6 runs (spin-polarised, light settings): from 22 s (4 atoms, 448 k-points) to 4.7 min (8 atoms, 256 k-points) on 4 vCPUs, summing to 11 min.", "r²SCAN single point (16 atoms, 160 k-points, spin-polarised, light settings): 1.8 min on 16 vCPUs (Intel Xeon).", "r²SCAN relaxation, 2 runs (8 atoms, 256 k-points, spin-polarised, 10 steps): 96 s to 2.2 min each on 16 vCPUs (Intel Xeon).", "r²SCAN single point with band energies (4 atoms, 3,584 k-points, bands at 333 k-points, spin-polarised): 12 s on 16 vCPUs (Intel Xeon).", "Together these used 3.6 vCPU-hours."]}}